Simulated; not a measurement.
{"formula": "BaLu2CuO5", "space_group": "Pnma", "property": "Bader charges", "method": {"name": "r²SCAN+U (U = 3 eV on Cu), with Bader's analysis of the density", "program": "our DFT code", "known_error": "In our tests on over 100 crystals, our DFT code's and VASP's mean charges of an element differed by 0.01 e in the median, and by about 0.3 e at most, in perchlorates, where our DFT code's match a calculation with all the electrons."}, "notes": ["Sites are numbered by element in the order of the structure's list, and are given only where an element's atoms differ by 0.05 e or more.", "A Bader charge is not an oxidation state: in a salt it's usually smaller, and in an alloy it also counts how the atoms share the space.", "Our own script averages the atoms' charges, and gives any maximum of the density on a bond between two like atoms of a non-metal or metalloid to those atoms.", "The remaining notes are on the crystal's structure and ground state.", "In our tests on ten oxides and oxychlorides of divalent Cu, the gap in r²SCAN with a U missed measured ones by 0.4 eV on average, and was from 1.0 too narrow to 0.4 too wide.", "r²SCAN+U can choose the wrong magnetic order, or give one to a crystal that really has none."], "values": {"mean_charges_e": {"Ba": 1.54, "Lu": 2.17, "Cu": 1.07, "O": -1.39}, "charges_of_unlike_sites_e": {"O1": -1.43, "O2": -1.37, "O3": -1.38}, "mean_basin_volumes_Å3": {"Ba": 22.1, "Lu": 11.5, "Cu": 9.6, "O": 12.7}}, "structure": {"cell": {"a": 12, "b": 5.595, "c": 7.044}, "sites": [["Ba", "4c", 0.0959, 0.25, 0.0712], ["Lu", "4c", 0.2118, 0.25, 0.617], ["Lu", "4c", 0.4261, 0.25, 0.8979], ["Cu", "4c", 0.3399, 0.25, 0.2863], ["O", "4c", 0.3986, 0.25, 0.5862], ["O", "8d", 0.0677, 0.5043, 0.662], ["O", "8d", 0.2277, 0.0024, 0.3597]], "relaxed_in": "r²SCAN+U (U = 3 eV on Cu)", "starting_structure": "a measured one from the Crystallography Open Database"}, "ground_state": {"method": "r²SCAN+U", "program": "our DFT code", "energy_above_hull_meV_per_atom": 0, "magnetic_order": "antiferromagnetic"}, "run_times": {"this_property": ["Our DFT code, r²SCAN+U single point with Bader charges (72 atoms, 48 k-points, spin-polarised): 6.6 min on 16 vCPUs (AMD EPYC)."]}}